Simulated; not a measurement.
{"formula": "C17H16N2O4", "space_group": "P-1", "property": "orbital make-up of the electronic states", "method": {"name": "r²SCAN+rVV10, with Löwdin's projections of the states", "program": "our DFT code", "known_error": "In our tests on 61 crystals, our DFT code and VASP agreed within 0.05 eV on a centre and 1 point on a share nine times in ten, but another choice of orbitals often changes a share by 10 to 60% of itself, and typically moves a centre by 0.1 eV, or by 0.3 for an early metal's d and 0.7 for a metal's p."}, "notes": ["Our DFT code projects the states on free atoms' orbitals, made orthogonal by Löwdin's method, and our own script averages over energy, so counts and shares are approximate.", "A shell's centre is the mean energy of the middle 80% of its filled states, over all its element's atoms, and its marks are the means around their 10% and 90% points. Its count includes its share of the bonds, so a formally empty shell has one too.", "Energies are from the valence-band top, and states are counted down to −12 eV. A shell may have gaps between its marks, so its centre is a mean and needn't be a level. Weight in a distant band can pull a mark far out, and the centre too.", "The shares of the highest filled and the lowest empty state are means over any states that are degenerate with them. Those within 0.3 eV can differ, since a flatter band nearby can outweigh that state.", "The rest of the states lies in shells that aren't named, such as most elements' outer s, or in no orbital, as between the atoms.", "The remaining notes are on the crystal's structure and ground state.", "In a crystal of molecules, the gap in r²SCAN+rVV10 was typically 35 to 45% narrower than by G₀W₀ in our tests."], "caution": "Some of these results are doubtful; see the notes after them.", "structure": {"cell": {"a": 6.761, "b": 8.201, "c": 13.348, "alpha": 95.03, "beta": 92.18, "gamma": 102.75}, "sites": [["C", "2i", -0.0119, 0.2422, 0.4578], ["C", "2i", 0.0359, 0.6334, 0.6159], ["C", "2i", 0.079, 0.3984, 0.7503], ["C", "2i", 0.1114, 0.5703, 0.2715], ["C", "2i", 0.1191, 0.0524, 0.3522], ["C", "2i", 0.1326, 0.4539, 0.3386], ["C", "2i", 0.1923, 0.6391, 0.9787], ["C", "2i", 0.2265, 0.6019, 0.6383], ["C", "2i", 0.2478, 0.4848, 0.7051], ["C", "2i", 0.2412, 0.0546, 0.1037], ["C", "2i", 0.3042, -0.0078, 0.3309], ["C", "2i", 0.386, 0.7445, 0.9498], ["C", "2i", 0.4008, 0.8259, 0.8661], ["C", "2i", 0.4135, 0.084, 0.7215], ["C", "2i", 0.4288, -0.0022, 0.2525], ["C", "2i", 0.431, 0.245, 0.9881], ["C", "2i", 0.4529, 0.1344, 0.6289], ["H", "2i", -0.0058, -0.0533, 0.3651], ["H", "2i", 0.0156, 0.305, 0.5344], ["H", "2i", 0.0654, 0.6497, 0.9287], ["H", "2i", 0.0969, 0.3097, 0.8035], ["H", "2i", 0.0731, 0.1103, 0.2871], ["H", "2i", 0.1511, 0.8564, 0.544], ["H", "2i", 0.1287, 0.1181, 0.9728], ["H", "2i", 0.2024, 0.5077, 0.9735], ["H", "2i", 0.1621, 0.6753, 0.0563], ["H", "2i", 0.2436, 0.6363, 0.2361], ["H", "2i", 0.2805, 0.4289, 0.3561], ["H", "2i", 0.2706, 0.8191, 0.8149], ["H", "2i", 0.2924, 0.1058, 0.7674], ["H", "2i", 0.3588, 0.671, 0.604], ["H", "2i", 0.3962, 0.462, 0.7241], ["H", "2i", 0.3759, 0.1958, 0.5766], ["O", "2i", 0.0808, 0.9617, 0.1232], ["O", "2i", 0.158, 0.1696, 0.4401], ["O", "2i", 0.3763, 0.9097, 0.4031], ["O", "2i", 0.4204, 0.3159, 0.9117], ["N", "2i", 0.2569, 0.1423, 0.0208], ["N", "2i", 0.4195, 0.0787, 0.1635]], "relaxed_in": "r²SCAN+rVV10", "starting_structure": "a measured one from the Crystallography Open Database"}, "values": {"filled_shells": {"C 2p": {"electrons_per_atom": 2.7, "centre_eV": -4.95, "lower_mark_eV": -9.3, "upper_mark_eV": -0.9}, "H 1s": {"electrons_per_atom": 0.7, "centre_eV": -5.62, "lower_mark_eV": -9.6, "upper_mark_eV": -2.5}, "O 2p": {"electrons_per_atom": 4.4, "centre_eV": -3.94, "lower_mark_eV": -7.8, "upper_mark_eV": -1.0}, "N 2p": {"electrons_per_atom": 3.3, "centre_eV": -6.06, "lower_mark_eV": -10.6, "upper_mark_eV": -1.4}}, "shares_within_0.3_eV_of_the_valence_band_top_percent": {"C 2p": 72, "O 2p": 12, "N 2p": 10, "H 1s": 4, "the rest": 1}, "shares_within_0.3_eV_of_the_conduction_band_bottom_percent": {"C 2p": 68, "O 2p": 13, "N 2p": 12, "H 1s": 1, "the rest": 6}, "shares_of_the_highest_filled_state_percent": {"C 2p": 72, "O 2p": 12, "N 2p": 10, "H 1s": 4, "the rest": 1}, "shares_of_the_lowest_empty_state_percent": {"C 2p": 69, "O 2p": 12, "N 2p": 11, "H 1s": 1, "the rest": 7}}, "ground_state": {"method": "r²SCAN+rVV10", "program": "our DFT code", "energy_above_hull_meV_per_atom": 221, "magnetic_order": "none"}, "notes_on_the_results": {"notes": ["What a shell has below the lowest energy that is counted, as in the 2s bands of N, O and F, is left out, so its count can be short. That limit may run through a band here, so the marks and centres of N 2p may depend on it.", "The remaining notes are on the crystal's structure and ground state.", "Its volume ends 9% smaller and its cell's b ends 8% shorter than in the measured structure from which it began. The calculation leaves out thermal and zero-point expansion."]}, "run_times": {"this_property": ["Our DFT code, r²SCAN+rVV10 single point with density of states (78 atoms, 48 k-points, 315-point k-mesh for the density of states): 2.8 min on 16 vCPUs (AMD EPYC)."]}}